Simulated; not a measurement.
{"formula": "CoRu3", "space_group": "P-6m2", "property": "dilute substitutional solute", "of": {"solute": "S"}, "method": {"name": "r²SCAN supercell, relaxed in a fixed cell and corrected for its strain", "program": "our DFT code", "known_error": "In pure non-magnetic metals, plain r²SCAN missed 22 measured heats of solution by 0.13 eV on average and up to 0.5, 32 changes of volume by 0.6 Å³ and up to 3.8, with transition metals' the worst, and 18 bindings with a vacancy by 0.07 eV and up to 0.2, and all three heats at saturation were 0.3 to 0.7 eV too high; no compound was checked; no magnet was checked in this functional."}, "notes": ["One atom of S took the place of one of Co or Ru in a ferromagnetic supercell of 48 atoms that repeats every 9.3 Å, and the atoms were relaxed in the fixed cell. Each of three unlike sites was calculated.", "No site between the atoms was calculated. Each relaxation kept its starting symmetry, so a lower form with less would have been missed. Zero-point motion and the entropy of vibrations are left out.", "An element's sites are numbered in the order in which the structure lists them.", "The remaining notes are on the crystal's structure and ground state.", "r²SCAN puts the magnetic metals Cr, Fe and Co too low in energy beside many of their compounds, so one that has been made can seem unstable, most of all where that element is among its competing phases.", "r²SCAN can give a metal moments that are too large, or that the real one lacks, and can choose the wrong order."], "structure": {"cell": {"a": 2.677, "c": 8.337}, "sites": [["Co", "1a", 0, 0, 0], ["Ru", "1b", 0, 0, 0.5], ["Ru", "2h", "1/3", "2/3", 0.2462]], "relaxed_in": "r²SCAN", "starting_structure": "an ordered model of a disordered alloy, made by putting other elements into a structure from the Materials Project or the Crystallography Open Database and relaxing it with the learned potential PET-OMat"}, "values": {"replaces": "Co", "heat_of_solution_from_its_element_eV": 0.45, "chemical_potential_of_the_replaced_atom_for_that_heat_from_its_element_eV": 0.0, "heat_of_solution_at_saturation_eV": 1.5, "change_of_volume_Å3_per_solute_atom": 3.4}, "ground_state": {"method": "r²SCAN", "program": "our DFT code", "energy_above_hull_meV_per_atom": 108, "magnetic_order": "ferromagnetic"}, "repeats": [{"of": "a solute", "report": ["S as a solute, by VASP in r²SCAN, with the atoms where our DFT code left them, and our DFT code's values in brackets: its heat of solution is 0.42 eV (0.45), its heat at saturation is 1.48 eV (1.50) and it changes the volume by 3.0 Å³ (3.4).", "Only the sites that gave those values were repeated. The repeat keeps the first calculation's atoms and supercell, so it doesn't show whether a lower form was missed, or test the supercell's size. It takes the first calculation's corrections for finer k-points and for the cell's swelling, its bulk modulus, and its chemical potentials as counted from the elements."], "run_times": {"this_calculation": ["Our DFT code, r²SCAN single point (4 atoms, 324 k-points, spin-polarised): 11 s on 4 vCPUs (AMD EPYC)."]}}], "notes_on_the_results": {"notes": ["Its heat of solution on Co is 0.45 eV, counted from orthorhombic S₈ (space group Fddd). That is for the growth of the host that favours the solute most, with a chemical potential, counted from the element at 0 K, of 0.00 eV for Co, in equilibrium with elemental Ru. It would be 1.41 eV on Ru2 and 1.96 eV on Ru1, in the growth that favours each. At saturation the heat on Co is 1.50 eV, with chemical potentials, counted from the elements at 0 K, of −1.05 eV for S and 0.00 eV for Co, in equilibrium with elemental Ru and solid RuS₂ from the Materials Project. The higher that is, the less dissolves. The host lies 108 meV per atom above its competing phases, which set the chemical potentials. Its own atoms' are on average that much higher, and one element's may be several times that, which would shift the heats.", "Relaxing moves the nearest atoms: 6 Ru by 0.05 Å inwards on average; 6 Co by 0.18 Å outwards on average. By the cell's stress and the host's bulk modulus, each atom of S would swell the crystal by 3.4 Å³, or 26% of a mean atom's volume. For the fixed cell's strain, 0.01 eV has been taken off its energy there. The S has next to no moment. It changes the crystal's net moment by −0.47 μB."]}, "run_times": {"this_property": ["Our DFT code, r²SCAN single point, 6 runs (spin-polarised): from 51 s (4 atoms, 2,940 k-points) to 4.4 min (48 atoms, 245 k-points) on 16 vCPUs (AMD EPYC), summing to 15 min.", "Our DFT code, r²SCAN relaxation in a fixed cell, 6 runs (48 atoms, 3×3×3 k-mesh, spin-polarised): from 66 s (4 steps) to 96 s (6 steps) on 16 vCPUs (AMD EPYC), summing to 7.9 min.", "Its runs, timed or not, include those on the perfect crystal, but not any shared ones behind its elements' energies and its competing phases."]}}